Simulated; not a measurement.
{"formula": "Pd3SbO8", "space_group": "R-3m", "property": "optical response and colour of a metal", "method": {"name": "r²SCAN", "program": "dft", "known_error": "In our tests on 21 metals, its reflectance near 633 nm missed the measured one by 4 percentage points in the median, but by 19 to 28 in copper, TiN and AuAl₂, and in an earlier test by 38 in VN."}, "notes": ["The spectrum is that of independent particles, without local fields or spin–orbit coupling. The free electrons' damping isn't calculated, but taken as 0.1 eV. The transitions between bands are smeared by 0.1 eV, and their lifetimes, which would smooth peaks and dips, are left out.", "A reflectance is a flat surface's at normal incidence, and the colour is that of its mirror reflection in daylight. They and ε are means over polarisations. The film is free-standing and has that mean ε, and the sunlight is AM1.5G. The sphere is far smaller than the wavelength, and a value for a range is a mean over photon energy.", "These are the figures of the magnetic order that is given, and can change much with that order. The plasma energy and colour can be far off if the moments are false.", "The lowest plasmon is taken as the first energy at which ε₁ rises through zero with an ε₂ under 2, or under 5 if that zero is sharp. The strongest peak of energy loss can lie far higher.", "The remaining notes are on the crystal's structure and ground state.", "Without a U, r²SCAN can turn an insulating oxide or halide with moments into a metal.", "r²SCAN can give a metal moments that are too large, or that the real one lacks, and can choose the wrong order."], "caution": "The crystal's structure or ground state is in some doubt; see the notes after the results.", "values": {"unscreened_plasma_energy_of_free_electrons_eV": 1.62, "least_unscreened_plasma_energy_over_polarisations_eV": 1.27, "polarisation_of_plasmon_and_onset": "along c", "lowest_plasmon_eV": 1.12, "interband_onset_eV": null, "width_of_clear_window_above_plasmon_eV": 0.9, "reflectance_percent": {"450 nm": 30, "550 nm": 30, "633 nm": 26, "650 nm": 25}, "permittivity_at_633_nm": {"ε1": 9.5, "ε2": 0.66}, "interband_ε2": {"0.5 eV": 13, "0.75 eV": 2.4, "1 eV": 0.52, "1.25 eV": 0.42, "1.5 eV": 0.12, "2 eV": 0.91, "3 eV": 7.8, "5 eV": 6.2}, "colour_CIELAB": {"L*": 61, "a*": -1, "b*": -2, "C*": 2}, "sunlight_absorbed_by_an_opaque_piece_percent": 74, "daylight_through_a_10_nm_film_percent": 59, "width_of_hyperbolic_range_eV": 0.28, "absorption_of_a_small_sphere_in_water_um2_per_um3": {"400 to 700 nm": 6.7, "700 to 1350 nm": 4.1}, "mean_interband_ε2_from_800_to_2500_nm": 2.1}, "structure": {"cell": {"a": 6.105, "c": 15.142}, "sites": [["Pd", "9d", 0.5, 0, 0.5], ["Sb", "3a", 0, 0, 0], ["O", "6c", 0, 0, 0.2293], ["O", "18h", 0.146, 0.854, 0.0856]], "relaxed_in": "r²SCAN", "starting_structure": "a calculated one, made by putting other elements into a structure from the Materials Project or the Crystallography Open Database and relaxing it with the learned potential PET-OMat"}, "ground_state": {"method": "r²SCAN", "program": "dft", "energy_above_hull_meV_per_atom": 109, "magnetic_order": "ferromagnetic", "kind_of_order_is_decided_in_this_method": false}, "notes_on_the_results": {"notes": ["The free electrons' plasma energy is 1.62 eV (1.3 across c and 2.2 along c). The plasmon is given for light polarised along c, where the crystal conducts best. With the transitions between bands, the lowest plasmon lies at 1.12 eV, where that polarisation's ε₁ rises through zero and ε₂, with the free electrons' part, is 0.51. By axis, the lowest plasmons are: 7.35 eV (a zero at 0.67 eV is too damped) across c and 1.12 eV along c.", "Up to 8 eV, the mean ε₂ of the transitions between bands has a local peak of 8.4 at 4.1 eV. For light polarised along c, the ε₂ of the transitions between bands is already over 1 at 0.3 eV, the lowest energy that is looked at, so no onset is given. But it falls under 1 higher up. Counting only energies below 5 eV, it stays there longest from 0.84 eV, and that stretch ends at 2.02 eV. It stays under 1 from the plasmon up to 2.02 eV, which is a clear window of 0.90 eV.", "At 633 nm, depending on the polarisation, it reflects 29% across c and 20% along c, a contrast of 9 points.", "Between 0.5 and 5 eV, a small sphere of it in water absorbs with its most prominent peak at 0.95 eV, where its cross-section for each volume is 42 μm² per μm³ and ε is −3.5 + 0.83i for the polarisation that absorbs most. By 5 eV that cross-section has risen further, to 52. The sphere's plasmon needs ε₁ near −3.5 and a small ε₂.", "From 0.80 eV to 1.08 eV the crystal is hyperbolic: ε₁ is negative for one polarisation and positive for another, and in both larger in size than ε₂. The loss matters least at 0.95 eV, where ε is 4.1 + 0.95i across c and −3.5 + 0.83i along c. Its lower end is set by the positive ε₁, and just beyond it ε is 1.9 + 2.0i across c. Its upper end is set by the negative ε₁, and just beyond it ε is −0.51 + 0.52i along c.", "The remaining notes are on the crystal's structure and ground state.", "The magnetic order is undecided, since the lowest states are too close to rank with confidence.", "The ground state's Fermi level lies about 0.6 eV above a gap of about 1.2 eV, with 1 electron between them for every 12 atoms."]}, "run_times": {"this_property": ["r²SCAN single point with independent-particle optics (12 atoms, 8×8×8 k-mesh, 126 bands, k·p interpolation between the k-points, spin-polarised): 46 s on 16 vCPUs (AMD EPYC)."]}}